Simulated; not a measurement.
{"formula": "CsLiSO4", "space_group": "Pnma", "property": "point defect", "of": {"defect": "interstitial H"}, "method": {"name": "DD-RSH-CAM supercell at one k-point, with the atoms held where r²SCAN left them after a search in PBEsol, and corrected for its size", "program": "VASP 6.6.1, with our DFT code for the band gap and the permittivities, and pydefect 0.10.1 for the correction", "known_error": "Hydrogen's levels were 0.13 eV from measured ones on average in eight semiconductors, though in wide gaps it came out deep where a shallow state is also seen."}, "notes": ["Only its likeliest places were calculated, so a lower one may have been missed. Only the nearest neighbours are listed, so longer bonds may be left out.", "In our tests on nine oxides of Zn, Cd or main-group metals, DD-RSH-CAM's gap was always wider than the measured one, by 0.7 eV on average. So this gap may be too wide, and levels may lie nearer one edge or both than is given.", "The remaining notes are on the crystal's structure and ground state.", "The gap in r²SCAN is typically 20 to 30% too narrow, by our tests."], "caution": "Some of these results are doubtful; see the notes after them.", "structure": {"cell": {"a": 8.659, "b": 5.456, "c": 9.567}, "sites": [["Cs", "4c", 0.0034, 0.25, 0.2184], ["Li", "4c", 0.3204, 0.25, 0.9171], ["S", "4c", 0.2091, 0.25, 0.5798], ["O", "4c", 0.0391, 0.25, 0.5783], ["O", "4c", 0.2653, 0.25, 0.7255], ["O", "8d", 0.2316, 0.5291, 0.0071]], "relaxed_in": "r²SCAN", "starting_structure": "a measured one from the Crystallography Open Database"}, "values": {"host_band_gap_eV": 10.22, "stable_charges": [1, -1], "transition_levels": [{"charges": "+1/-1", "above_valence_band_eV": 6.77, "below_conduction_band_eV": 3.45}]}, "ground_state": {"method": "r²SCAN", "program": "our DFT code", "energy_above_hull_meV_per_atom": 0, "magnetic_order": "none"}, "notes_on_the_results": {"notes": ["The perfect crystal gains by a distortion that a defect or a carrier set off in another calculation, so it is probably unstable at 0 K, and these numbers are for the undistorted form.", "Charges from +1 to −1 were calculated, in a supercell of 56 atoms whose images lie 10.2 Å apart. There, at one mean-value k-point, away from Γ, VASP relaxed eleven defect structures with PBEsol, and then, with r²SCAN, the best at each charge that the defect held. A relaxation stops, often at its first step in the second functional, once it is predicted to gain under 4 meV more in the first or 8 meV in the second, and that gain is counted. One that runs out of steps may have up to 50 meV left. The size correction (after Kumagai and Oba) uses a static permittivity taken as 6.2 to 8.7 by axis. In our DFT code's perturbation theory with r²SCAN a polar vibration is imaginary, at 39i cm⁻¹, so the crystal has no static permittivity of its own, and that vibration is taken as real and very soft.", "VASP then ran DD-RSH-CAM on three of the defect's structures and on the perfect cell, with the atoms held. Those are the states that were stable in r²SCAN or might become so, and the hybrid hasn't tested any other charge. The valence-band top is the perfect cell's highest level, moved by r²SCAN's step from its k-point to the true top, and the gap of 10.2 eV is DD-RSH-CAM's by our DFT code. DD-RSH-CAM's share of exact exchange falls from 100% at short range to 43% at long range, which is the inverse of the crystal's electronic permittivity, and is half way between at 0.4 Å.", "As the Fermi level rises through the gap, the defect's charge goes from +1 to −1. (+1/−1) lies 6.77 eV above the valence-band top and 3.45 eV below the conduction-band bottom. It takes more than one electron at once (negative U), and there the charge 0 lies 0.64 eV higher.", "Counting from the valence-band top, the study from r²SCAN's energies, in HSE06's gap of 7.1 eV, has (+1/−1) at 4.52 eV. That puts (+1/−1) 2.60 eV below HSE06's conduction-band bottom.", "At a charge of +1, it has 2 O at 1.13 to 1.28 Å. At a charge of −1, it has 1 Li at 1.77 Å, and one Li atom has moved 0.7 Å towards it.", "At a charge of −1, DD-RSH-CAM leaves a force of 1.1 eV/Å, net of any in the perfect cell, on an atom, so that state might gain up to some tenths of an eV by relaxing.", "Another form of this crystal is 1 meV per atom lower, so this one may be unstable to a distortion that this supercell can't hold."]}, "run_times": {"this_property": ["Our DFT code, r²SCAN DFPT permittivity and Born charges with their ground state (28 atoms, 24 k-points, further k-points of its own for the field's response): 15 s on 16 vCPUs (AMD EPYC).", "Our DFT code, RPA@r²SCAN dielectric matrix at one q-point with its ground state (28 atoms, 2 k-points, 1,886 empty bands, 150 eV screening cutoff): 83 s on 16 vCPUs (AMD EPYC).", "Our DFT code, DD-RSH-CAM single point (28 atoms, 18 k-points): 90 s on 16 vCPUs (AMD EPYC).", "Our DFT code, r²SCAN single point (28 atoms, 24 k-points): 15 s on 4 vCPUs (AMD EPYC).", "Our DFT code, HSE06 single point (28 atoms, 18 k-points): 75 s on 16 vCPUs (AMD EPYC).", "Our DFT code, r²SCAN single point with band energies (28 atoms, 54 k-points, bands at 4 k-points): 20 s on 4 vCPUs (AMD EPYC).", "Our DFT code, r²SCAN DFPT Γ-point phonons, permittivity and Born charges with their ground state (28 atoms, 24 k-points, further k-points of its own for the field's response): 76 s on 16 vCPUs (AMD EPYC).", "pydefect, finite-size charge corrections, 13 runs: 2 to 3 s each on 4 vCPUs (AMD EPYC), summing to 31 s.", "Its runs, timed or not, include those on the perfect crystal, and the semilocal search for the defect's structures."]}}